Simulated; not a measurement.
{"formula": "Y2Fe3Si5", "space_group": "Ibam", "property": "magnetic ground state among collinear orders", "method": {"name": "r²SCAN", "program": "dft", "known_error": "On metals of V to Ni other than oxides and halides in our tests, it told rightly whether a magnet has a net moment or is an antiferromagnet in 82 of 96, made strong magnets' net moments 14% too large on average, and gave moments to 13 of 22 that have no magnetic order. Its competing phases and elements may have used any of our builds. Put on one zero, their energies agreed within 0.13 meV per atom in nine of ten, but about one magnetic run in fifty ended in another state."}, "notes": ["The moments are spins alone, and a site's is that within a sphere whose radius is about 0.4 of its atom's shortest bond.", "A label such as Fe1 counts that element's sites, in the structure's order.", "r²SCAN puts the magnetic metals Cr, Fe and Co too low in energy beside many of their compounds, so one that has been made can seem unstable, most of all where that element is among its competing phases.", "Plain r²SCAN's moments in the antiferromagnetic metals that we tested were about right where the measured ones are large, but 1 to 2 μB too high where those are about 2 μB or less. Plain r²SCAN also gives moments, small or large, to many metals that have no magnetic order."], "caution": "Some of these results are doubtful; see the notes after them.", "values": {"magnetic_order": "antiferromagnetic", "kind_of_order_is_decided_in_this_method": true, "net_moment_μB_per_formula_unit": 0.0, "site_moments_μB": {"Y": [0.08, -0.08, 0.05, -0.05], "Fe1": [2.14, -2.14], "Fe2": [1.41, -1.41, 1.21, -1.21], "Si2": [0.03, -0.03], "Si3": [0.03, -0.03]}, "list_of_orders": [{"order": "the ground state's order (spins opposed in none of the Fe1–Fe1 pairs at 2.68 Å, none of the Fe2–Fe2 pairs at 3.15 Å, all at 3.78 Å, half of the Fe1–Fe2 pairs at 4.43 Å, none at 4.50 Å and half of the Fe2–Fe2 pairs at 4.77 Å)", "energy_meV_per_magnetic_atom": -35}, {"order": "spins opposed in none of the Fe1–Fe1 pairs at 2.68 Å, none of the Fe2–Fe2 pairs at 3.15 Å, all at 3.78 Å, half of the Fe1–Fe2 pairs at 4.43 Å, half at 4.50 Å and none of the Fe2–Fe2 pairs at 4.77 Å", "energy_meV_per_magnetic_atom": -12.3}, {"order": "spins opposed in none of the Fe1–Fe1 pairs at 2.68 Å, none of the Fe2–Fe2 pairs at 3.15 Å, all at 3.78 Å, half of the Fe1–Fe2 pairs at 4.43 Å, half at 4.50 Å and all of the Fe2–Fe2 pairs at 4.77 Å", "energy_meV_per_magnetic_atom": -10.9}, {"order": "parallel spins (0.7 to 2.2 μB on Fe)", "energy_meV_per_magnetic_atom": 0}, {"order": "spins opposed in all of the Fe1–Fe1 pairs at 2.68 Å, none of the Fe2–Fe2 pairs at 3.15 Å, all at 3.78 Å, half of the Fe1–Fe2 pairs at 4.43 Å, half at 4.50 Å and none of the Fe2–Fe2 pairs at 4.77 Å", "energy_meV_per_magnetic_atom": 43}]}, "structure": {"cell": {"a": 9.419, "b": 11.824, "c": 5.389}, "sites": [["Y", "8j", 0.232, 0.3638, 0], ["Fe", "4a", 0, 0, 0.25], ["Fe", "8j", 0.089, 0.6428, 0], ["Si", "4b", 0.5, 0, 0.25], ["Si", "8g", 0, 0.2137, 0.25], ["Si", "8j", 0.1725, 0.1002, 0]], "relaxed_in": "r²SCAN", "starting_structure": "a guess, made by putting other elements into another crystal's structure, and relaxing or resizing it with learned potentials"}, "ground_state": {"method": "r²SCAN", "program": "dft", "energy_above_hull_meV_per_atom": 9}, "notes_on_the_results": {"notes": ["By their coarse meshes of k-points, the list's energies can be several meV off.", "Spins are parallel out to 3.17 Å, and opposed in all of the Fe2–Fe2 pairs at 3.77 Å and in all at 4.32 Å.", "This is the lowest state found from 28 collinear starts. The list's distances and energies, per Fe, are from rougher runs with fewer k-points, on the structure relaxed from parallel spins. With the two compared states relaxed and with the full k-points, this state lies 40 meV per Fe below parallel spins. The list leaves out further states, from +1.9 up.", "In its magnetic order, a distortion strains the crystal by up to 0.2% and shifts atoms by up to 0.02 Å, which is averaged out in the structure that is given."]}}